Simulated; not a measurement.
{"formula": "Ba3(AsO4)2", "space_group": "R-3m", "property": "phonon spectrum", "method": {"name": "harmonic phonons by finite displacements in r²SCAN", "program": "The DFT code for the forces and phonopy 4.13 for the interpolation, with our own scripts for the force constants and sums", "known_error": "In our tests of r²SCAN on insulators without moments, the highest optical frequency at Γ, without any longitudinal shift, was typically 1.3% from the measured one (91 crystals) and the entropy at 298 K 1.2% (62), with nine in ten within about 6 and 4%, but one soft polar mode was 30% too low."}, "notes": ["The force constants are from frozen waves at 4 distinct wavevectors, on a superlattice that is at least 11 Å across.", "The LO–TO splitting is from Born charges and ε∞ found by perturbation theory with r²SCAN.", "The optical frequencies at Γ are without the shift of the longitudinal modes.", "The sums over the modes are given whether or not the crystal survives to each temperature, and leave out anharmonicity and thermal expansion.", "An instability between the calculated wavevectors could be missed, as could a weak one to a uniform strain.", "The Debye temperature is that of a Debye spectrum with the same mean frequency, and can lie far from the usual one, which rests on the sound waves.", "The dispersion's lines are in the reciprocal axes of the conventional cell, and run from Γ up to the wave that doubles the primitive cell. A point with * is interpolated, which is least sure for the lowest branches, and can make a real mode imaginary. At ζ = 0 the longitudinal modes have their shift for that direction.", "Wavevectors q are in the reciprocal axes of the conventional cell.", "The remaining notes are on the crystal's structure and ground state.", "The gap in r²SCAN is typically 20 to 30% too narrow, by our tests."], "structure": {"cell": {"a": 5.783, "c": 21.291}, "sites": [["Ba", "3a", 0, 0, 0], ["Ba", "6c", 0, 0, 0.2061], ["As", "6c", 0, 0, 0.4071], ["O", "6c", 0, 0, 0.3279], ["O", "18h", 0.1595, 0.8405, 0.5659]], "relaxed_in": "r²SCAN", "starting_structure": "a measured one from the Crystallography Open Database"}, "values": {"has_imaginary_modes": false, "highest_frequency_cm-1": 890, "optical_frequencies_at_gamma_cm-1": [49, 49, 102, 102, 102, 104, 104, 109, 122, 122, 131, 141, 151, 166, 173, 173, 180, 180, 317, 317, 341, 341, 371, 371, 377, 389, 389, 465, 781, 781, 783, 783, 799, 813, 822, 836], "highest_longitudinal_frequency_at_gamma_cm-1": 890, "frequencies_at_zone_boundary_cm-1": {"q = (0, 0, 3/2)": [37, 37, 59, 59, 60, 60, 95, 107, 111, 111, 117, 125, 126, 126, 132, 167, 173, 173, 176, 176, 191, 317, 317, 347, 347, 368, 368, 389, 389, 450, 456, 779, 779, 785, 785, 811, 816, 826, 890], "q = (1/2, 0, 1/2)": [48, 60, 70, 73, 77, 83, 94, 108, 111, 111, 119, 135, 149, 151, 158, 159, 164, 183, 187, 196, 199, 311, 312, 341, 369, 373, 388, 392, 400, 421, 438, 779, 785, 795, 797, 809, 821, 827, 853], "q = (0, 1/2, 1)": [50, 58, 67, 70, 76, 90, 91, 105, 115, 125, 130, 131, 138, 145, 153, 160, 176, 180, 181, 188, 208, 312, 342, 343, 345, 369, 382, 392, 410, 411, 445, 781, 783, 795, 799, 816, 818, 838, 844]}, "dispersion_cm-1": {"(ζ, 0, 0)": {"ζ = 0": [0, 0, 0, 49, 62, 102, 102, 104, 104, 109, 122, 122, 131, 141, 146, 151, 166, 173, 180, 180, 207, 317, 317, 341, 344, 371, 377, 389, 389, 417, 465, 781, 781, 783, 799, 813, 822, 836, 846], "ζ = 3/4*": [45, 56, 59, 63, 72, 86, 100, 105, 107, 110, 122, 133, 138, 139, 150, 152, 167, 173, 182, 186, 200, 314, 321, 344, 354, 369, 374, 391, 393, 434, 450, 779, 785, 786, 800, 811, 817, 823, 869], "ζ = 3/2": [50, 58, 67, 70, 76, 90, 91, 105, 115, 125, 130, 131, 138, 145, 153, 160, 176, 180, 181, 188, 208, 312, 342, 343, 345, 369, 382, 392, 410, 411, 445, 781, 783, 795, 799, 816, 818, 838, 844]}, "(ζ, ζ, 0)": {"ζ = 0": [0, 0, 0, 49, 62, 102, 102, 104, 104, 109, 122, 122, 131, 141, 146, 151, 166, 173, 180, 180, 207, 317, 317, 341, 344, 371, 377, 389, 389, 417, 465, 781, 781, 783, 799, 813, 822, 836, 846], "ζ = 1/3*": [49, 55, 69, 79, 80, 91, 102, 103, 117, 118, 126, 129, 137, 144, 159, 161, 178, 181, 188, 196, 201, 311, 324, 344, 359, 366, 382, 405, 411, 411, 437, 781, 781, 798, 800, 814, 824, 832, 840], "ζ = 1/2": [50, 58, 67, 70, 76, 90, 91, 105, 115, 125, 130, 131, 138, 145, 153, 160, 176, 180, 181, 188, 208, 312, 342, 343, 345, 369, 382, 392, 410, 411, 445, 781, 783, 795, 799, 816, 818, 838, 844]}, "(0, 0, ζ)": {"ζ = 0": [0, 0, 0, 49, 49, 102, 102, 102, 104, 104, 109, 122, 122, 131, 141, 166, 173, 173, 180, 180, 206, 317, 317, 341, 341, 371, 371, 389, 389, 437, 465, 781, 781, 783, 783, 813, 813, 822, 890], "ζ = 3/4*": [30, 30, 44, 44, 60, 86, 86, 107, 108, 109, 109, 124, 124, 131, 139, 165, 173, 173, 178, 178, 199, 317, 317, 344, 344, 370, 370, 389, 389, 442, 462, 780, 780, 784, 784, 810, 816, 824, 890], "ζ = 3/2": [37, 37, 59, 59, 60, 60, 95, 107, 111, 111, 117, 125, 126, 126, 132, 167, 173, 173, 176, 176, 191, 317, 317, 347, 347, 368, 368, 389, 389, 450, 456, 779, 779, 785, 785, 811, 816, 826, 890]}}, "density_of_states": {"bin_width_cm-1": 50, "percent_of_modes": [3, 14, 19, 16, 1, 0, 8, 11, 6, 1, 0, 0, 0, 0, 0, 9, 10, 2]}, "mean_frequency_cm-1": 328, "mean_frequency_by_element_cm-1": {"Ba": 98, "As": 328, "O": 415}, "debye_temperature_of_the_mean_frequency_K": 630, "widest_gap_cm-1": 314, "branch_groups": [{"branches": 21, "range_cm-1": [0, 208], "kinetic_energy_percent": {"Ba": 43, "O": 41, "As": 16}}, {"branches": 10, "range_cm-1": [311, 465], "kinetic_energy_percent": {"O": 86, "As": 13}}, {"branches": 8, "range_cm-1": [779, 890], "kinetic_energy_percent": {"O": 85, "As": 15}}], "zero_point_energy_meV_per_atom": 61.1, "vibrational_free_energy_meV_per_atom": {"50 K": 61, "100 K": 57, "200 K": 43, "298 K": 20, "600 K": -86, "1000 K": -282}, "vibrational_entropy_J_per_K_mol_atoms": {"50 K": 3.1, "100 K": 8.9, "200 K": 18.5, "298 K": 25.8, "600 K": 40.8, "1000 K": 52.9}, "isochoric_heat_capacity_J_per_K_mol_atoms": {"50 K": 5.7, "100 K": 11.2, "200 K": 16.6, "298 K": 19.5, "600 K": 23.1, "1000 K": 24.2}, "isochoric_specific_heat_at_298_K_J_per_g_K": 0.368, "mean_on_site_force_constant_N_per_m": {"Ba": 94, "As": 789, "O": 229}, "rms_displacement_along_one_axis_at_298_K_Å": {"Ba": 0.098, "As": 0.077, "O": 0.118}, "rms_displacement_along_one_axis_at_0_K_Å": {"Ba": 0.039, "As": 0.036, "O": 0.066}, "rms_displacement_by_axis_at_298_K_Å": {"Ba": {"c": 0.081, "perpendicular to c": 0.106}, "As": {"c": 0.074, "perpendicular to c": 0.079}, "O": {"c": 0.103, "perpendicular to c": 0.124}}}, "measured": ["Measured: heat capacity 257.2 J/(mol K), or 19.78 J/(K·mol of atoms) (298.15 K).", "Measured: heat capacity 257.21 J/(mol K), or 19.785 J/(K·mol of atoms) (298.15 K).", "Measured: heat capacity 257.2 J/(mol K) (298.15 K).", "Measured: standard entropy 309.6 J/(mol K), or 23.82 J/(K·mol of atoms) (298.15 K).", "Measured: standard entropy 309.6 J/(mol K) (298.15 K)."], "ground_state": {"method": "r²SCAN", "program": "dft", "energy_above_hull_meV_per_atom": 0, "magnetic_order": "none"}, "notes_on_the_results": {"notes": ["The zone's boundary is listed only where a wave doubles the cell. The softest mode there has 66% of its kinetic energy on Ba and 33% on O, and moves the atoms mostly perpendicular to c. O moves furthest."]}, "run_times": {"this_property": ["r²SCAN single point, 13 runs (13 atoms, 4×4×4 k-mesh): 9 to 24 s each on 4 vCPUs (AMD EPYC), summing to 4.2 min.", "r²SCAN single point, 32 runs (26 atoms, 32 k-points): 9 to 15 s each on 16 vCPUs (AMD EPYC), summing to 6.4 min.", "r²SCAN DFPT permittivity and Born charges with their ground state (13 atoms, 4×4×4 k-mesh, further k-points of its own for the field's response): 12 s on 16 vCPUs (AMD EPYC).", "phonopy, phonon spectrum and thermal properties from given force constants (13 atoms): 4 s on 4 vCPUs (AMD EPYC).", "phonopy, phonon density of states from given force constants (13 atoms): 2 s on 4 vCPUs (AMD EPYC).", "phonopy, phonon dispersion from given force constants (13 atoms): 2 s on 4 vCPUs (AMD EPYC).", "Together these used 2.1 vCPU-hours."]}}